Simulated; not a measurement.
{"formula": "Pd5Cu2Au", "space_group": "Immm", "property": "orbital make-up of the electronic states", "method": {"name": "r²SCAN, with Löwdin's projections of the states", "program": "our DFT code", "known_error": "In our tests on 61 crystals, our DFT code and VASP agreed within 0.05 eV on a centre and 1 point on a share nine times in ten, but another choice of orbitals often changes a share by 10 to 60% of itself, and typically moves a centre by 0.1 eV, or by 0.3 for an early metal's d and 0.7 for a metal's p."}, "notes": ["Our DFT code projects the states on free atoms' orbitals, made orthogonal by Löwdin's method, and our own script averages over energy, so counts and shares are approximate.", "A shell's centre is the mean energy of the middle 80% of its filled states, over all its element's atoms, and its marks are the means around their 10% and 90% points. Its count includes its share of the bonds, so a formally empty shell has one too.", "Energies are from the Fermi level, and states are counted down to −12 eV. A shell may have gaps between its marks, so its centre is a mean and needn't be a level. Weight in a distant band can pull a mark far out, and the centre too.", "Densities of states are of both spins, and are converged to about 5%, except beside narrow peaks and in dips. Those at the Fermi level are averaged over about 0.1 eV, so beside a steep edge they take in its tail.", "The rest of the states lies in shells that aren't named, such as most elements' outer s, or in no orbital, as between the atoms. Most metals' empty p shells aren't projected on, so their neighbours' counts and shares take in part of that weight.", "These states are calculated without spin–orbit coupling, which would split Au 5d."], "values": {"filled_shells": {"Pd 4d": {"electrons_per_atom": 9.4, "centre_eV": -2.48, "lower_mark_eV": -4.6, "upper_mark_eV": -0.5}, "Cu 3d": {"electrons_per_atom": 9.8, "centre_eV": -2.04, "lower_mark_eV": -3.7, "upper_mark_eV": -0.8}, "Au 5d": {"electrons_per_atom": 9.7, "centre_eV": -4.03, "lower_mark_eV": -5.6, "upper_mark_eV": -1.6}}, "states_at_the_fermi_level_per_eV_per_atom": 0.89, "mean_states_per_eV_per_atom_in_ranges_from_the_fermi_level": {"−1.5 to 0 eV": 1.85, "−0.3 to 0 eV": 1.22, "0 to 0.3 eV": 0.59, "0 to 1.5 eV": 0.34}, "shares_at_the_fermi_level_percent": {"Pd 4d": 82, "Cu 3d": 6, "Au 5d": 1, "the rest": 11}, "states_at_the_fermi_level_per_eV_per_atom_of_its_element": {"Pd 4d": 1.17, "Cu 3d": 0.22, "Au 5d": 0.078}}, "structure": {"cell": {"a": 2.709, "b": 8.454, "c": 10.183}, "sites": [["Pd", "2a", 0, 0, 0], ["Pd", "8l", 0, 0.2662, 0.367], ["Cu", "4i", 0, 0, 0.2533], ["Au", "2d", 0.5, 0, 0.5]], "relaxed_in": "r²SCAN", "starting_structure": "a calculated one from the Alexandria database"}, "ground_state": {"method": "r²SCAN", "program": "our DFT code", "energy_above_hull_meV_per_atom": 62, "magnetic_order": "none"}, "notes_on_the_results": {"notes": ["Within 1.5 eV of the Fermi level the density of states, per eV and atom and averaged over about 0.1 eV, is highest (2.42) at −0.75 eV. Within 1.5 eV of the Fermi level it is lowest (0.27) at +1.05 eV."]}, "run_times": {"this_property": ["Our DFT code, r²SCAN single point with density of states (8 atoms, 14×14×14 k-mesh, 25×25×25 k-mesh for the density of states): 2.5 min on 16 vCPUs (Intel Xeon)."]}}